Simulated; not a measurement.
{"formula": "Cs4HgSb2", "space_group": "R-3m", "property": "spin–orbit splittings at the band edges", "method": {"name": "r²SCAN with spin–orbit coupling", "program": "dft", "known_error": "In our tests on 11 semiconductors with no atom heavier than tellurium, r²SCAN's split-off energies were typically 5% under the measured ones (in Carrier and Wei, arXiv:cond-mat/0403409), while its gaps are usually too narrow, and its spin splittings have had only one test against measurement (Sakano et al., arXiv:1205.3005)."}, "notes": ["The bands, and so the gap, were made self-consistent with spin–orbit coupling, with no atom moved.", "The crystal has an inversion, which with time reversal keeps every level twofold, so no band's spins are split.", "Coordinates of k are in the reciprocal axes of the conventional cell.", "The remaining notes are on the crystal's structure and ground state.", "Without spin–orbit coupling, a narrow gap in r²SCAN+rVV10 of a compound of Sb, Te, Hg or Tl can be too wide as well as too narrow."], "values": {"r²SCAN_gap_without_the_coupling_eV": 1.18, "r²SCAN_gap_with_the_coupling_eV": 1.15, "valence_top_at": "zone-boundary point k = (0.5, 0, 0.5)", "conduction_bottom_at": "Γ", "valence_spin_splitting_meV": 0, "valence_spin_splitting_coefficient_α_eV_Å": 0, "conduction_spin_splitting_meV": 0, "conduction_spin_splitting_coefficient_α_eV_Å": 0}, "structure": {"cell": {"a": 6.451, "c": 31.14}, "sites": [["Cs", "6c", 0, 0, 0.2067], ["Cs", "6c", 0, 0, 0.3749], ["Hg", "3a", 0, 0, 0], ["Sb", "6c", 0, 0, 0.0853]], "relaxed_in": "r²SCAN+rVV10", "starting_structure": "a calculated one from the Open Quantum Materials Database"}, "ground_state": {"method": "r²SCAN+rVV10", "program": "dft", "energy_above_hull_meV_per_atom": 0, "magnetic_order": "none"}, "notes_on_the_results": {"notes": ["Without the coupling, neither edge is a threefold level that lies clear of the other bands, so no split-off energy is given."]}, "run_times": {"this_property": ["r²SCAN single point, 2 runs (7 atoms): 5 s (108 k-points) and 6 s (36 k-points) on 4 vCPUs (AMD EPYC).", "r²SCAN single point with band energies, 2 runs (7 atoms, 36 k-points): 9 s (bands at 19 k-points) and 16 s (bands at 40 k-points) on 4 vCPUs (AMD EPYC).", "r²SCAN+SOC single point with band energies (7 atoms, 36 k-points, with a search for the band edges over many further k-points): 7 s on 16 vCPUs (AMD EPYC).", "Together these used 4.3 vCPU-minutes."]}}